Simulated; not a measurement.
{"formula": "Sr4MnF10", "space_group": "I4/m", "property": "band gap", "method": {"name": "HSE06, without phonons or spin–orbit coupling", "program": "dft", "known_error": "We have no test on such salts of divalent manganese, and in our tests on ten ionic halides without moments, to which it gave 4 to 6 eV, HSE06 was 1.1 to 2.6 eV narrower than the measured band gap."}, "notes": ["The least direct gap is taken within one spin.", "Excitations within a partly filled d shell can absorb light far below this gap.", "Coordinates of k are in the reciprocal axes of the conventional cell.", "The remaining notes are on the crystal's structure and ground state.", "r²SCAN+U can choose the wrong magnetic order, or give one to a crystal that really has none."], "caution": "The crystal's structure or ground state is in some doubt; see the notes after the results.", "values": {"band_gap_eV": 6.64, "gap_type": "indirect", "valence_top_at": "zone-boundary point k = (1, 0, 0)", "conduction_bottom_at": "Γ", "least_direct_gap_eV": 6.72, "least_direct_gap_at": "Γ", "sizes_of_the_largest_moments_within_atomic_spheres_μB": {"Mn": 4.49}}, "structure": {"cell": {"a": 8.957, "c": 5.677}, "sites": [["Sr", "8h", 0.2035, 0.3988, 0], ["Mn", "2a", 0, 0, 0], ["F", "4d", 0, 0.5, 0.25], ["F", "16i", 0.0956, 0.1896, 0.2362]], "relaxed_in": "r²SCAN+U (U = 1.7 eV on Mn)", "starting_structure": "a calculated one from the Alexandria database"}, "ground_state": {"method": "r²SCAN+U", "program": "dft", "energy_above_hull_meV_per_atom": 35, "band_gap_eV": 5.44, "magnetic_order": "ferromagnetic", "kind_of_order_is_decided_in_this_method": false}, "notes_on_the_results": {"notes": ["Both edges belong to the majority spin.", "The remaining notes are on the crystal's structure and ground state.", "The magnetic order is undecided, since the lowest states are too close to rank with confidence.", "The gap depends on the order: in r²SCAN+U and on the same k-points, another state, with opposed spins and no net moment, has a gap that is 0.24 eV wider."]}, "run_times": {"this_property": ["HSE06 single point with band energies (15 atoms, 45 k-points, bands at 4 k-points, spin-polarised): 48 s on 16 vCPUs (AMD EPYC)."]}}